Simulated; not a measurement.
{"material": "amorphous SiO₂/largely crystalline HfO₂ with an oxide layer of 75% Th and 25% Ge", "family": "dipole layers between amorphous silica and largely crystalline hafnia", "design": {"dopant": "Ge", "codopant": "Th", "share": 75}, "added_cations_1e14_per_cm2": {"Ge": 1.81, "Th": 5.44}, "method": "Learned potentials made this structure. NEP89 quenched the two films, and PET-MAD relaxed them, and then, with every mass set to 25 u, melted the middle of the stack at 5000 K, held it at 3200 K for 4.5 ps, cooled it to 1400 K in 9 ps and then to 100 K, and relaxed it. r²SCAN at 500 eV (PAW, Γ point, dipole correction) then relaxed it for up to 12 steps, towards 0.12 eV/Å. Atoms tagged 0 stayed where the potentials put them, and those tagged 2 moved as one body. The undoped stacks' and crystalline oxides' values were calculated beforehand in the DFT code, with the same PAW files. A threshold shift is the vacuum step of a blank, which is the same stack with a layer of HfO₂, less this stack's.", "check_against_measurements": "This method missed its check: for six elements, differences between mean shifts were 0.32 V off, where 0.25 was allowed and predicting no change gives 0.44. That supports a large change's direction, and not its size. The other quantities are unchecked. No measured shift was compared for Ge. No measured shift was compared for Th.", "limits": "There is no silicon channel, gate metal or fixed charge, and the layer was put at the interface by hand. The potentials have no explicit long-range electrostatics. PET-MAD's energies favour large dipoles more than r²SCAN's do, so it probably exaggerates differences between layers. The slab's free faces can set its gap. The melt's height is fixed by an assumed volume for each oxide, which the added thickness mostly repeats.", "note": "This is one small glass. Its step scatters from glass to glass by 0.6 to 1.2 V, depending on the layer, so only the mean of many is a prediction. A state's shares are as the DFT code divides it among the atoms, and another division would give other shares.", "zero_of_the_shifts": "The blank only adds HfO₂ to HfO₂, which should shift nothing, yet its vacuum step lies 0.26 ± 0.05 V from that of the stack with no layer, for an unknown cause. So the zero of these shifts is unsure by about that much, and those from the blank were mostly more negative than the measured ones.", "threshold_shift_of_all_cells_V": {"mean": -0.305, "standard_error": 0.062, "cells": 126, "mean_from_the_stack_with_no_layer": -0.036}, "r2SCAN": {"vacuum_step_hafnia_less_silica_eV": -0.751, "slab_gap_eV": 4.342, "highest_filled_state_shares": {"Si": 0.01, "O": 0.93, "Hf": 0.01, "Th": 0.05, "Ge": 0.0}, "lowest_empty_state_shares": {"Si": 0.09, "O": 0.56, "Hf": 0.02, "Th": 0.2, "Ge": 0.13}, "threshold_shift_V": -0.49, "largest_force_left_eV_per_angstrom": 0.111, "dopants": {"Ge": {"effective_coordination_number": 3.96, "oxygen_bond_angstrom": 1.761, "share_of_its_oxygens_on_Si": 0.38, "share_of_its_oxygens_on_Hf": 0.25}, "Th": {"effective_coordination_number": 4.91, "oxygen_bond_angstrom": 2.296, "share_of_its_oxygens_on_Si": 0.5, "share_of_its_oxygens_on_Hf": 0.35}}, "Si_O_Si_bridges": 40, "oxygens_on_one_Si": 16, "O_O_bonds": 0}, "structure_from_the_learned_potentials": {"cell_angstrom": [10.5, 10.5, 30.0], "elements": "Si Si O O O O Si Si O Si Si Si O O Si O O O O O Si Si Si O Si Si O O Si Si O Si O O O O O Si Si O O O O O O O O O O O Si O Si O O O Si O O O Si O O O O O O O O Si Si O O O O O Hf Hf Hf O O O Hf O O O O O Hf O Hf O Hf O O O O Hf O O Hf O Hf Hf Hf O O Hf Hf O Hf O O O O O Hf O O O O O Hf Hf Hf O Hf O Hf O O O O O O Hf O O O O O Hf O Hf O O O O Th O O Th O O Th O Th O O O O Th O O O Ge Ge Th", "tags": "111011101000100000101010100111110001000011100110010010100101111001100101112111111212122221212121122212221112112222121112212121122211112222221121111111111111111111111111", "positions_angstrom": [[0.39, 1.559, 10.448], [8.072, 1.066, 9.356], [1.859, 5.668, 9.771], [2.651, 1.291, 7.426], [0.409, 1.83, 12.081], [6.694, 1.981, 12.551], [4.39, 0.221, 11.894], [8.625, 1.405, 6.317], [0.361, 7.899, 15.834], [2.862, 2.906, 7.357], [1.826, 6.92, 8.71], [10.411, 3.842, 6.267], [1.431, 2.545, 17.288], [6.499, 3.457, 7.59], [7.624, 4.631, 7.634], [4.256, 3.054, 6.436], [7.015, 5.874, 6.81], [8.949, 10.359, 5.894], [5.755, 9.883, 11.818], [7.37, 8.236, 5.769], [7.06, 2.141, 14.126], [3.783, 0.12, 7.464], [2.158, 4.061, 10.013], [3.461, 9.398, 6.433], [6.215, 8.336, 11.705], [7.291, 8.768, 8.975], [8.755, 1.414, 7.96], [6.747, 0.776, 14.89], [7.188, 6.402, 13.399], [7.626, 4.663, 10.817], [4.91, 7.386, 11.568], [1.485, 6.763, 15.647], [2.096, 7.242, 5.564], [6.136, 8.044, 8.085], [7.091, 1.838, 5.831], [8.228, 6.262, 14.605], [9.135, 4.276, 7.18], [0.604, 6.722, 6.051], [6.324, 7.329, 6.621], [3.176, 3.6, 8.815], [0.867, 3.019, 9.862], [8.71, 2.488, 14.05], [7.083, 2.174, 9.934], [7.843, 4.937, 9.198], [9.776, 2.42, 5.685], [7.258, 8.136, 10.446], [1.699, 8.315, 9.568], [1.421, 3.504, 6.85], [3.222, 7.095, 7.887], [8.859, 3.661, 11.323], [3.409, 7.758, 6.408], [8.639, 8.682, 8.016], [6.06, 2.429, 11.15], [4.869, 7.239, 5.9], [3.167, 9.765, 11.372], [10.0, 7.893, 5.786], [8.78, 8.806, 6.367], [2.758, 4.016, 11.528], [7.026, 10.352, 9.223], [6.085, 4.064, 11.084], [4.219, 7.486, 16.95], [3.481, 4.236, 14.331], [1.404, 0.424, 9.929], [5.224, 0.85, 7.24], [3.758, 9.966, 8.925], [0.384, 3.93, 13.671], [3.527, 2.62, 20.749], [0.204, 5.249, 5.43], [0.657, 6.54, 7.668], [2.482, 9.705, 9.918], [5.748, 2.313, 6.718], [9.392, 0.965, 10.286], [3.462, 0.986, 18.837], [0.97, 1.577, 15.004], [7.862, 2.539, 24.564], [6.582, 7.679, 19.155], [7.443, 5.793, 19.189], [4.756, 4.263, 20.372], [4.964, 7.832, 20.39], [6.08, 0.504, 18.844], [3.378, 4.184, 18.657], [2.612, 6.044, 24.558], [10.213, 7.872, 20.336], [10.303, 2.542, 24.507], [1.309, 7.808, 18.954], [7.864, 6.038, 24.559], [2.605, 9.543, 24.562], [10.257, 7.795, 22.55], [9.008, 7.791, 24.137], [8.94, 9.434, 20.794], [6.421, 9.539, 23.037], [0.616, 2.571, 20.838], [9.009, 0.788, 24.139], [0.988, 6.073, 20.85], [7.534, 4.286, 22.747], [7.311, 9.425, 17.1], [3.882, 0.774, 13.3], [3.755, 0.79, 24.137], [5.007, 0.789, 22.552], [7.536, 0.787, 22.751], [2.084, 2.551, 19.26], [5.008, 7.788, 22.55], [3.755, 7.792, 24.134], [3.758, 4.291, 24.139], [10.103, 0.614, 20.501], [8.533, 0.982, 19.346], [5.691, 5.851, 13.751], [1.172, 6.044, 23.031], [7.574, 9.532, 19.204], [3.671, 6.146, 20.294], [6.422, 6.038, 23.036], [7.535, 7.79, 22.749], [5.007, 4.289, 22.554], [10.259, 0.79, 22.551], [0.983, 9.521, 20.874], [10.304, 6.043, 24.504], [2.164, 5.955, 19.004], [2.291, 10.069, 16.955], [3.672, 9.514, 20.543], [2.285, 7.794, 22.743], [2.287, 0.793, 22.746], [4.023, 8.213, 18.437], [6.421, 2.536, 23.037], [7.211, 2.443, 18.71], [1.169, 9.544, 23.032], [8.519, 2.758, 17.185], [4.78, 0.817, 20.425], [10.299, 9.544, 24.506], [1.172, 2.542, 23.034], [2.61, 2.543, 24.563], [8.407, 3.859, 19.711], [6.185, 9.553, 20.904], [8.967, 6.229, 20.467], [6.104, 5.926, 20.923], [5.046, 9.539, 24.504], [9.009, 4.287, 24.134], [5.052, 2.539, 24.511], [5.054, 6.043, 24.51], [7.857, 9.539, 24.57], [2.286, 4.292, 22.747], [2.688, 6.74, 16.866], [10.082, 4.474, 20.505], [10.258, 4.288, 22.549], [2.302, 9.646, 19.019], [9.206, 8.321, 18.585], [7.032, 8.007, 13.068], [5.215, 6.224, 16.927], [0.958, 0.728, 19.06], [10.082, 3.532, 16.058], [0.748, 5.368, 16.049], [8.42, 5.828, 17.47], [3.733, 5.971, 12.802], [6.108, 2.501, 20.733], [4.581, 8.602, 15.875], [5.376, 0.139, 16.485], [6.37, 3.417, 14.8], [8.716, 7.69, 16.356], [6.061, 4.322, 18.779], [0.828, 4.404, 18.934], [5.809, 2.321, 17.214], [2.298, 6.824, 14.247], [2.467, 2.48, 13.511], [3.586, 1.824, 15.739], [7.714, 5.826, 11.931], [4.659, 1.611, 10.996], [2.041, 1.167, 16.361], [9.725, 3.077, 12.719], [4.882, 4.07, 16.28]]}, "structure_after_r2SCAN": {"cell_angstrom": [10.5, 10.5, 30.0], "elements": "Si Si O O O O Si Si O Si Si Si O O Si O O O O O Si Si Si O Si Si O O Si Si O Si O O O O O Si Si O O O O O O O O O O O Si O Si O O O Si O O O Si O O O O O O O O Si Si O O O O O Hf Hf Hf O O O Hf O O O O O Hf O Hf O Hf O O O O Hf O O Hf O Hf Hf Hf O O Hf Hf O Hf O O O O O Hf O O O O O Hf Hf Hf O Hf O Hf O O O O O O Hf O O O O O Hf O Hf O O O O Th O O Th O O Th O Th O O O O Th O O O Ge Ge Th", "tags": "111011101000100000101010100111110001000011100110010010100101111001100101112111111212122221212121122212221112112222121112212121122211112222221121111111111111111111111111", "positions_angstrom": [[0.401, 1.551, 10.421], [8.077, 1.062, 9.359], [1.854, 5.659, 9.754], [2.651, 1.291, 7.426], [0.47, 1.813, 12.044], [6.833, 1.898, 12.493], [4.459, 0.168, 11.895], [8.625, 1.405, 6.317], [0.599, 7.945, 15.749], [2.862, 2.906, 7.357], [1.826, 6.92, 8.71], [10.411, 3.842, 6.267], [1.624, 2.49, 17.19], [6.499, 3.457, 7.59], [7.624, 4.631, 7.634], [4.256, 3.054, 6.436], [7.015, 5.874, 6.81], [8.949, 10.359, 5.894], [5.812, 9.837, 11.734], [7.37, 8.236, 5.769], [7.213, 2.083, 14.069], [3.783, 0.12, 7.464], [2.143, 4.053, 9.998], [3.461, 9.398, 6.433], [6.29, 8.293, 11.673], [7.291, 8.768, 8.975], [8.755, 1.414, 7.96], [6.927, 0.715, 14.824], [7.303, 6.407, 13.385], [7.675, 4.65, 10.822], [5.008, 7.333, 11.495], [1.696, 6.784, 15.583], [2.096, 7.242, 5.564], [6.136, 8.044, 8.085], [7.091, 1.838, 5.831], [8.406, 6.269, 14.53], [9.135, 4.276, 7.18], [0.604, 6.722, 6.051], [6.324, 7.329, 6.621], [3.176, 3.6, 8.815], [0.856, 3.014, 9.817], [8.85, 2.45, 14.016], [7.086, 2.188, 9.895], [7.843, 4.937, 9.198], [9.776, 2.42, 5.685], [7.346, 8.115, 10.424], [1.7, 8.315, 9.562], [1.421, 3.504, 6.85], [3.222, 7.095, 7.887], [8.924, 3.657, 11.31], [3.409, 7.758, 6.408], [8.639, 8.682, 8.016], [6.113, 2.408, 11.161], [4.869, 7.239, 5.9], [3.188, 9.774, 11.366], [10.0, 7.893, 5.786], [8.78, 8.806, 6.367], [2.775, 3.961, 11.485], [7.026, 10.352, 9.223], [6.133, 4.047, 11.135], [4.464, 7.43, 16.865], [3.639, 4.144, 14.242], [1.421, 0.421, 9.905], [5.224, 0.85, 7.24], [3.758, 9.966, 8.925], [0.513, 3.923, 13.634], [3.741, 2.563, 20.647], [0.204, 5.249, 5.43], [0.657, 6.54, 7.668], [2.492, 9.7, 9.923], [5.748, 2.313, 6.718], [9.403, 0.954, 10.275], [3.676, 0.92, 18.748], [1.131, 1.477, 14.922], [8.077, 2.471, 24.458], [6.823, 7.608, 19.068], [7.665, 5.714, 19.059], [4.98, 4.204, 20.266], [5.197, 7.767, 20.279], [6.288, 0.439, 18.752], [3.584, 4.114, 18.55], [2.827, 5.975, 24.451], [10.44, 7.804, 20.224], [10.519, 2.474, 24.4], [1.544, 7.738, 18.858], [8.079, 5.969, 24.453], [2.82, 9.474, 24.455], [10.472, 7.726, 22.444], [9.223, 7.723, 24.03], [9.174, 9.359, 20.69], [6.636, 9.47, 22.93], [0.841, 2.503, 20.731], [9.224, 0.72, 24.032], [1.218, 5.989, 20.744], [7.75, 4.217, 22.641], [7.512, 9.373, 17.02], [4.012, 0.658, 13.338], [3.971, 0.722, 24.03], [5.223, 0.721, 22.446], [7.752, 0.718, 22.644], [2.301, 2.479, 19.156], [5.223, 7.72, 22.444], [3.971, 7.724, 24.027], [3.973, 4.223, 24.032], [10.327, 0.547, 20.395], [8.742, 0.916, 19.274], [5.826, 5.843, 13.766], [1.387, 5.976, 22.924], [7.797, 9.479, 19.111], [3.896, 6.09, 20.164], [6.637, 5.97, 22.929], [7.751, 7.722, 22.642], [5.223, 4.221, 22.447], [10.474, 0.722, 22.445], [1.212, 9.46, 20.767], [10.52, 5.975, 24.398], [2.372, 5.878, 18.895], [2.527, 10.012, 16.865], [3.9, 9.45, 20.454], [2.501, 7.726, 22.636], [2.502, 0.725, 22.639], [4.279, 8.195, 18.332], [6.636, 2.468, 22.93], [7.421, 2.372, 18.612], [1.384, 9.475, 22.925], [8.732, 2.672, 17.124], [4.995, 0.752, 20.327], [10.515, 9.475, 24.4], [1.388, 2.474, 22.927], [2.826, 2.474, 24.456], [8.608, 3.799, 19.623], [6.414, 9.489, 20.802], [9.202, 6.163, 20.324], [6.328, 5.848, 20.815], [5.262, 9.47, 24.398], [9.224, 4.219, 24.028], [5.268, 2.47, 24.404], [5.269, 5.974, 24.404], [8.072, 9.471, 24.463], [2.502, 4.224, 22.641], [2.925, 6.712, 16.774], [10.292, 4.403, 20.396], [10.474, 4.22, 22.442], [2.532, 9.573, 18.927], [9.437, 8.26, 18.476], [7.11, 8.003, 13.037], [5.434, 6.152, 16.906], [1.171, 0.652, 18.947], [10.261, 3.577, 16.035], [0.945, 5.41, 16.026], [8.666, 5.736, 17.35], [3.884, 5.878, 12.756], [6.326, 2.437, 20.645], [4.827, 8.518, 15.768], [5.555, 0.075, 16.419], [6.49, 3.366, 14.682], [8.949, 7.679, 16.285], [6.27, 4.248, 18.677], [1.016, 4.338, 18.809], [6.026, 2.259, 17.108], [2.478, 6.8, 14.173], [2.594, 2.392, 13.445], [3.761, 1.785, 15.699], [7.786, 5.834, 11.902], [4.692, 1.607, 11.045], [2.218, 1.097, 16.27], [9.831, 3.087, 12.696], [5.034, 3.997, 16.216]]}, "run_times": ["melt and quench of 2 cells with the learned potential PET-MAD, 64 runs (168 atoms): 3,576 to 6,918 s each on 4 vCPUs (AMD EPYC, Intel Xeon).", "r²SCAN relaxation, 127 runs (168 atoms): 183 to 1,219 s each on 16 vCPUs (AMD EPYC, Intel Xeon).", "HSE06 single point, 4 runs (168 atoms): 518 to 1,259 s each on 16 vCPUs (AMD EPYC, Intel Xeon)."]}